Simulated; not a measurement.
{"film": "amorphous In–Ga–Zn oxide (In:Ga:Zn = 3:1:2)", "defect": "an added O₂ molecule", "series": "O₂ molecules in amorphous In–Ga–Zn oxide (In:Ga:Zn = 3:1:2), from site to site", "method": "Plane-wave PAW DFT in our DFT code, at the one k-point (¼, ¼, ¼) and at the film's own fixed lattice. r²SCAN found the structures, with the middle of a smooth cutoff at 330 eV in the searches and then at 540 eV. HSE06, DD-PBE0 and HISS are single points at those structures, at 510 eV. DD-PBE0 has 1/ε∞ = 0.26 of exact exchange, by the film's calculated ε∞, and HISS is a double range-separated hybrid. An even number of electrons was relaxed without spin, and then tested for a lower magnetic state in r²SCAN, but not in the hybrids. \"HSE06, relaxed\" is no single point, but has each structure converged again in HSE06. At each charge DFT relaxed starting structures about the site. Where a first round of those gave a form of the wanted sort, with an even number of electrons, a learned potential proposed more. The lowest form of that sort was taken, which needn't be the lowest in the cell. Where hops were searched, it then settled, step by step, into any lower minimum that it reaches with its charge kept, either over less than 0.2 eV or, if that minimum is no hop away, by a way no higher than its lowest hop. The film wasn't annealed about it. The two added O stay bonded: as a molecule at 0, a superoxide at −1 and a peroxide at −2. Unlike other even forms, the molecule was relaxed with spin, as a triplet, and has to keep at least 1.4 of its spin of 2 on its own atoms. Two separate added O may lie lower, and so may the charge −4, as two oxide ions. The first starts lay within about 3.5 Å of the chosen O, and were followed wherever they relaxed to. No dispersion correction was added, which would lower a molecule's energy in the film. Its turning and rattling are treated as harmonic vibrations, which is crude in a wide void. A hop moves the defect by over 1.5 Å, or changes which anions are bonded to each other. It keeps its charge all the way, and in r²SCAN has a barrier back of at least 0.15 eV. Ways on which the charge leaves for a band weren't aimed at, and don't count. A hop may only cross the void that it's in, and leaving that can take several times as much, so the lowest doesn't show how mobile it is. It starts beside its cell's widest void, so the barriers to leaving that are probably higher than those between narrower places. Only the triplet's moves to other voids were aimed at, and at most sites only to those in which the molecule has at least 1.6 of its spin. That shuts out narrow voids, and any where it shares its spin with the film's O. A way counts if it keeps 1.4 at every minimum, though it may have less at a saddle. Splitting, or bonding to the film's O as a singlet, may be easier. A hop's barrier is r²SCAN's highest saddle over the start, with no zero-point energy or correction for images. Where it has several, those within 0.1 eV of that one were tested too, and some lower ones, as where its prefactor is large. Its rate adds the waiting time over any of them that lengthens the wait by a quarter or more in some method. An untested one may still be the slowest. A rate is along that one way, and counts no time in any minimum but the start. A hop's end may fall further. A single hop may be undone, so these aren't the activation energies of diffusion. Climbing-image nudged elastic bands (NEBs) ran towards the likeliest neighbouring minima. A saddle was sought at each hump, and any that converged was relaxed down both sides, until saddles, or NEBs with no hump, joined the two ends, or a few rounds had run. The lowest hops found are given, with each sort of end in turn. Rates are from harmonic transition-state theory with quantum modes and no thermal expansion, times Skodje and Truhlar's tunnelling factor for a parabolic barrier. A prefactor is one saddle's rate divided by exp(−barrier/kT), so it includes the zero-point energy, which the barrier leaves out. Every method's rate has r²SCAN's prefactor, in which any other mode within 15 cm⁻¹ of zero counts as 15. The modes are the whole cell's, at the lower cutoff. Structures and charges are r²SCAN's. A way that was still unjoined after a few rounds of NEBs was dropped, unless those put it under every joined hop, in which case more were run. In, Ga and Zn count as bonded to O, F or N within 2.65, 2.35 and 2.5 Å, and to Cl within 0.35 more. Two anions are bonded within 2.1 Å, or 2.3 with Cl. A metal's count of O leaves out an added O₂. Its bond to O is broken or made if it passes that length by 0.15 Å on both sides.", "film's_making": "The film is modelled by 7 cubic, periodic and stoichiometric cells of 168 atoms, with no surface and no hydrogen of their own. A learned potential cooled each from a melt, at 10 K/ps from 1,900 to 700 K, at no pressure. 1 more of this film's cells was dropped for beginning to crystallise. r²SCAN relaxed the cells to zero pressure, though a cube keeps a shear stress of about 1 GPa, and aged them: it put a vacancy (neutral, and +2) or a proton at each O, or a hydride beside each metal atom, relaxed, undid that and relaxed again, and kept any form that was over 0.04 eV lower with no O–O or metal–metal bond. A wider search can still find lower ones. A sputtered or ALD film isn't made so, and its structure may differ.", "known_errors": "At 14 sites of seven such defects in two compositions, r²SCAN's search was repeated with about twice the starts and paths. Two, of F and Cl in an O's place, found lower starts and hadn't ended. Of the others' 14 lowest barriers, eight stayed within 0.05 eV, and six fell, by 3 to 23%, so a lower hop is often missed. Converged again in cells four times as large, in r²SCAN at the lower cutoff, 13 barriers moved by 0.06 eV (root mean square; 4% of their mean), and one of them by about 20%. Another, which moves 26 atoms, didn't converge there. At the same structures, 94 r²SCAN barriers, none of them O₂'s, differed in VASP by 0.05 eV (root mean square; 4% of their mean), and the oxide ion's by 9%. Against the RPA at the same structures, 131 barriers of F, Cl, N₂ and the oxide ion differed by 8% in r²SCAN, 4% in HSE06, 5% in DD-PBE0 and 14% in HISS (root mean squares, over their mean of 1.3 eV). These defects' prefactors weren't tested, and nor was the harmonic approximation.", "lab_check": "We know of no measured barrier or rate that is surely this defect's, so these values are unchecked.", "cell": {"atoms": "In36 Ga12 Zn24 O96", "side_Å": 13.01, "film's_density_g/cm³": 6.19}, "site": "cell 5, site 86, an O that was chosen beside its cell's widest void", "charges": [{"charge": "0", "start": {"it_is": "a triplet O₂ molecule", "bonds": ["O–O at 1.226 Å"], "its_anions": [{"atom": "O", "its_metals_(and_how_many_O_each_has)": "In at 2.64 Å (5 O)", "Bader_charge_e": -0.13, "spin": 0.81}, {"atom": "O", "its_metals_(and_how_many_O_each_has)": "In at 2.53 Å (5 O), In at 2.59 Å (6 O)", "Bader_charge_e": -0.16, "spin": 0.8}]}, "other_charges'_lowest_forms,_with_electrons_at_the_conduction_edge": {"−1": {"away_Å": 4.3, "over_this_start,_with_that_move_but_no_barrier_eV": {"r²SCAN": -0.71, "HSE06": -1.08, "DD-PBE0": -1.45, "HISS": -1.75, "HSE06, relaxed": -1.11}}, "−2": {"away_Å": 4.6, "over_this_start,_with_that_move_but_no_barrier_eV": {"r²SCAN": -1.63, "HSE06": -2.03, "DD-PBE0": -2.72, "HISS": -2.97, "HSE06, relaxed": -2.09}}}, "search": "12 relaxations at neighbouring places, 11 NEBs and 9 saddles, some of which may be the same", "hops": [{"hop": "O₂ moves to another place", "its_move_Å": 3.03, "saddles_on_the_way": 1, "film's_change": {"furthest_move": "O by 3.49 Å", "move_over_0.5_Å": "4 O and 1 In", "bonds_broken": "1 In–O", "bonds_made": "1 In–O, 1 Ga–O and 1 Zn–O"}, "saddle": {"its_unstable_mode_moves_most": "O", "bonds": ["O–O at 1.231 Å"], "its_anions": [{"atom": "O", "its_metals_(and_how_many_O_each_has)": "none", "Bader_charge_e": -0.06, "spin": 0.92}, {"atom": "O", "its_metals_(and_how_many_O_each_has)": "In at 2.51 Å (5 O)", "Bader_charge_e": -0.19, "spin": 0.75}], "moving_O's_metals": "In at 2.51 Å (5 O)", "atoms_within_3.5_Å_of_the_moving_O_xyz": "O 0.00 0.00 0.00; O 0.01 1.10 0.55; O 2.37 0.60 -0.36; In -2.19 0.36 -1.18; O -2.32 0.41 1.01; O -0.72 1.69 -1.81; Ga 2.23 -0.42 1.23; O 0.05 -2.09 1.60; In -1.10 -0.59 2.45; O 1.04 0.08 2.60; In 1.37 1.17 -2.24; O 2.41 -2.08 0.40; O -1.48 -0.88 -2.86; O 1.67 -0.84 -2.86; In 0.02 -3.46 0.14", "imaginary_wavenumber_cm⁻¹": 86}, "end": {"it_is": "a triplet O₂ molecule", "bonds": ["O–O at 1.239 Å"], "its_anions": [{"atom": "O", "its_metals_(and_how_many_O_each_has)": "In at 2.61 Å (5 O)", "Bader_charge_e": -0.11, "spin": 0.84}, {"atom": "O", "its_metals_(and_how_many_O_each_has)": "In at 2.43 Å (5 O), In at 2.53 Å (5 O)", "Bader_charge_e": -0.23, "spin": 0.7}]}, "end_over_the_start_eV": {"r²SCAN": 1.25, "HSE06": 1.33, "DD-PBE0": 1.34, "HISS": 1.45, "HSE06, relaxed": 1.31}, "barrier_eV": {"r²SCAN": 1.83, "HSE06": 1.87, "DD-PBE0": 1.88, "HISS": 2.05, "HSE06, relaxed": 1.86}, "barrier's_range_across_methods": {"eV": 0.22, "percent_of_their_mean": 12}, "zero-point_change_eV": -0.05, "rates": {"100 °C": {"prefactor_THz": 13.0, "log10_of_the_rate_per_second": {"r²SCAN": -11.6, "HSE06": -12.1, "DD-PBE0": -12.2, "HISS": -14.6, "HSE06, relaxed": -12.0}, "range_in_decades": 3.0}, "250 °C": {"prefactor_THz": 11.0, "log10_of_the_rate_per_second": {"r²SCAN": -4.6, "HSE06": -5.0, "DD-PBE0": -5.1, "HISS": -6.8, "HSE06, relaxed": -4.9}, "range_in_decades": 2.2}, "400 °C": {"prefactor_THz": 9.8, "log10_of_the_rate_per_second": {"r²SCAN": -0.7, "HSE06": -1.0, "DD-PBE0": -1.1, "HISS": -2.4, "HSE06, relaxed": -1.0}, "range_in_decades": 1.7}}, "notes": ["At the saddle, the program warns of unconfirmed_state in r²SCAN."]}], "notes": ["r²SCAN's search also met a minimum 0.22 eV under the start, with the defect 7.2 Å away and 5 of the atoms moved by over 0.5 Å.", "In r²SCAN, HSE06, DD-PBE0, HISS and relaxed HSE06, another charge's lowest form lies under the top of every hop that was found, so it may sooner change its charge in a film that has free electrons. Doing so in place may take more."]}], "note_on_the_runs": "A run of rough relaxations has up to four, with the time of all and the steps of the longest.", "run_times": ["rough r²SCAN relaxations of a search, in our DFT code, 3 runs (170 atoms): 876 to 1,797 s each on 8 vCPUs (AMD EPYC, Intel Xeon).", "rough r²SCAN bands, with their saddles and descents, in our DFT code, 11 runs (170 atoms): 413 to 12,149 s each on 8 vCPUs (AMD EPYC, AMD EPYC 9755, Intel Xeon).", "r²SCAN saddle search and single point, in our DFT code (170 atoms): 1,023 s on 16 vCPUs (Intel Xeon).", "single points in HSE06, DD-PBE0, HISS, with the search for lower states, in our DFT code, 2 runs (170 atoms): 242 to 371 s each on one H100.", "HSE06 saddle search and single point, in our DFT code (170 atoms): 132 s on one H100.", "r²SCAN relaxation and single point, in our DFT code (170 atoms): 1,023 s on 16 vCPUs (Intel Xeon).", "HSE06 relaxation and single point, in our DFT code (170 atoms): 96 s on one H100.", "the whole cell's rough r²SCAN force constants, by finite differences, in our DFT code, 2 runs (170 atoms): 326 to 334 s each on one H100."]}